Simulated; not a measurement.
{"formula": "Ti2Mo2C3", "space_group": "C2/m", "property": "electric field gradients and quadrupole couplings", "method": {"name": "r²SCAN", "program": "dft", "known_error": "In our tests on 74 crystals, 83 quadrupole couplings of various elements lay typically 10% from the measured ones, and within 25% four times in five, though small ones can be far off."}, "notes": ["The gradients are for atoms at rest. Vzz is the tensor's principal value of largest size. A coupling is the size of eQVzz/h, for the isotope's tabulated quadrupole moment Q (Stone, IAEA, INDC(NDS)-0833, 2021). A site's number counts its element's sites in the structure's order."], "caution": "Some of these results are doubtful; see the notes after them.", "values": {"sites": {"Ti": {"Vzz_1e21_V_per_m2": 2.27, "asymmetry": 0.1, "Vzz_axis": "at 12° to its shortest bond (to C)", "isotope": "49Ti", "quadrupole_coupling_size_MHz": 13.5, "highest_NQR_line_MHz": 2.9}, "Mo": {"Vzz_1e21_V_per_m2": -7.45, "asymmetry": 0.1, "isotope": "95Mo", "quadrupole_coupling_size_MHz": 3.97, "highest_NQR_line_MHz": 1.19}, "C1": {"Vzz_1e21_V_per_m2": -0.75, "asymmetry": 0.51}, "C2": {"Vzz_1e21_V_per_m2": -0.4, "asymmetry": 0.14}}}, "structure": {"cell": {"a": 10.071, "b": 3.045, "c": 5.271, "beta": 101.48}, "sites": [["Ti", "4i", 0.3749, 0, 0.1232], ["Mo", "4i", 0.1329, 0, 0.363], ["C", "2a", 0, 0, 0], ["C", "4i", 0.2501, 0, 0.7542]], "relaxed_in": "r²SCAN", "starting_structure": "a calculated one, made by putting other elements into a structure from the Materials Project or the Crystallography Open Database and relaxing it with the learned potential PET-OMat"}, "ground_state": {"method": "r²SCAN", "program": "dft", "energy_above_hull_meV_per_atom": 35, "magnetic_order": "none"}, "notes_on_the_results": {"notes": ["At Mo, C1 and C2, a coarser mesh of k-points may change the gradient by up to a quarter, or by 0.04 × 10²¹ V/m² where it is small."]}, "run_times": {"this_property": ["r²SCAN single point with electric field gradients, 2 runs (7 atoms): 10 s (2,646 k-points) and 20 s (5,120 k-points) on 16 vCPUs (AMD EPYC)."]}}